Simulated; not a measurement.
{"material": "Hf0.5Zr0.5O2 with Al on 6.25% of the cation sites, Sc on 6.25% of the cation sites and compensating vacancies on 3.12% of the O sites, stress-free", "wanted": "its permittivity, stiffness and piezoelectric constants", "series": ["Hf0.5Zr0.5O2 with 2 X on cation sites, 2 Sc on cation sites and 2 anion vacancies, in a cell of 32 formula units, stress-free: the element X changes", "Hf0.5Zr0.5O2 with 2 Al on cation sites, 2 X on cation sites and 2 anion vacancies, in a cell of 32 formula units, stress-free: the element X changes", "Hf0.5Zr0.5O2 with n Al on cation sites, n Sc on cation sites and n anion vacancies, in a cell of 32 formula units, stress-free: the number n changes", "Fluorite oxides with 2 Al on cation sites, 2 Sc on cation sites and 2 anion vacancies, in a cell of 32 formula units, stress-free: the host changes"], "method": "Plane-wave PAW DFT in our DFT code, at 0 K, in a neutral periodic cell of 32 formula units, Hf14Zr14Al2Sc2O62, with a smooth cutoff centred at 570 eV (510 in HSE06). Structures were searched with the learned potential PET-MAD, and relaxed on the forces of r²SCAN+rVV10. The cations are in one fixed quasi-random arrangement. Vacancies and guest anions are on the lowest sites that a search of each stress-free phase found. The search for the tetragonal phase leans against forms in which Hf and Zr lose their eighth bond, so such a form can lie lower. The cell's edges are relaxed and its angles held, but for the monoclinic one. Values in r²SCAN, PBEsol, LDA and HSE06 are each relaxed again in that functional, on its own lattice. Gaps are between the last filled and the first empty level on four k-points that include Γ, after a search for lower electronic states. Optical permittivities and Born charges are by perturbation theory, on k-points that our DFT code refines. The ions' harmonic response, the stiffness and the Berry phases are by finite differences on the k-point (¼, ¼, ¼), and in HSE06 on those four points.", "definitions": "Permittivities are relative and at fixed strain, stiffnesses are at fixed field, and piezoelectric constants are the proper ones. All are those of one domain, with no part from moving walls, hopping defects or a change of phase. Axes 1, 2 and 3 are x, y and z, which lie along or near each cell's a, b and c. In the polar phase a is the long axis, and c points along the polarisation as counted from the fluorite structure. The tetragonal phase has a cell like the fluorite's, and its fourfold axis is that of its largest shift, which is usually a. d33f is along c, with the plane across it clamped. A mean is a third of the trace. The effective polar frequency is that at which one vibration with all the Born charges' strength would give the ions' part of the permittivity. The shifts are means along axis 3, for a field or a strain along it, and linearity is tested only there. Coordinations are Hoppe's effective ones.", "known_errors": ["Mean errors of r²SCAN+rVV10 against measurements at room temperature, with marks that were set beforehand: monoclinic and polar fluorites' static permittivity, 17% on 4 values (mark 25%); bulk yttria-stabilised zirconia's static permittivity, 21% on 4 values (mark 20%) and 44% on 1 change with doping, which misses; doped tetragonal and cubic films' static permittivity, 41% on 6 values (mark 25%), which misses; yttria-stabilised zirconia's optical permittivity, 9% on 1 value (mark 10%).", "For HfO2 and its alloys alone, the sizes were off by these amounts: static permittivity −31 to +145% (8 values).", "For ZrO2 and its alloys alone, the sizes were off by these amounts: static permittivity −11 to +27% (6 values); optical permittivity +9% (1 value).", "Laboratories differ by up to about half on these permittivities. Stiffnesses, piezoelectric constants, strained films and uncompensated vacancies weren't checked against measurements.", "Against denser k-meshes, in one or two doped cells, the semilocal permittivities, stiffnesses and e33 moved by 0.2% at most, and the shears' e by under 2%, but the one k-point splits tetragonal HfO2's two equal principal values by up to 6%.", "In 16 polar cells VASP, along our DFT code's patterns of shifts, differed on average by 2.9% in the ions' part of ε33, 3.7% in e33 and 0.6% in C33.", "In 3 doped hafnias, the standard deviation between two or three quasi-random arrangements was 0 to 2% in the monoclinic phase's mean static permittivity, 1 to 5% in the polar one's, 18 to 39% in the tetragonal one's and 7 to 43% in e33.", "In 5 doped zirconias, the standard deviation between two or three quasi-random arrangements was 0 to 1% in the monoclinic phase's mean static permittivity, 1 to 10% in the polar one's, 2 to 7% in the tetragonal one's and 3 to 32% in e33."], "doubts": ["Some of these results are doubtful; see the notes after them."], "phases": {"polar orthorhombic (Pca2₁)": {"mean_static_permittivity": {"r²SCAN+rVV10": 25.8, "r²SCAN": 26.5, "PBEsol": 27.7, "LDA": 25.2, "HSE06": 28.3}, "static_permittivity_11_22_33": {"r²SCAN+rVV10": [21.0, 24.9, 31.3], "r²SCAN": [20.9, 26.4, 32.3], "PBEsol": [22.0, 27.2, 33.9], "LDA": [20.4, 25.5, 29.6], "HSE06": [20.0, 26.9, 38.1]}, "mean_optical_permittivity": {"r²SCAN+rVV10": 4.76, "r²SCAN": 4.74, "PBEsol": 5.18, "LDA": 5.19, "HSE06": 4.42}, "e33_C_per_m2": {"r²SCAN+rVV10": -2.03, "r²SCAN": -1.68, "PBEsol": -1.95, "LDA": -1.8, "HSE06": -1.69}, "e31_C_per_m2": {"r²SCAN+rVV10": -1.94, "r²SCAN": -1.79, "PBEsol": -1.69, "LDA": -0.91, "HSE06": -1.02}, "e32_C_per_m2": {"r²SCAN+rVV10": -1.98, "r²SCAN": -2.03, "PBEsol": -2.09, "LDA": -1.7, "HSE06": -2.26}, "e15_C_per_m2": {"r²SCAN+rVV10": -0.41, "r²SCAN": -0.32, "PBEsol": -0.35, "LDA": -0.08, "HSE06": -0.05}, "e24_C_per_m2": {"r²SCAN+rVV10": 0.81, "r²SCAN": 0.95, "PBEsol": 0.91, "LDA": 0.97, "HSE06": 1.17}, "d33_pm_per_V": {"r²SCAN+rVV10": -5.2, "r²SCAN": -3.1, "PBEsol": -4.8, "LDA": -4.2, "HSE06": -4.3}, "d31_pm_per_V": {"r²SCAN+rVV10": -5.6, "r²SCAN": -4.5, "PBEsol": -4.0, "LDA": 0.3, "HSE06": 0.8}, "d32_pm_per_V": {"r²SCAN+rVV10": -2.5, "r²SCAN": -4.2, "PBEsol": -4.1, "LDA": -3.3, "HSE06": -8.8}, "d15_pm_per_V": {"r²SCAN+rVV10": -10.2, "r²SCAN": -6.8, "PBEsol": -8.0, "LDA": -1.0, "HSE06": 2.2}, "d24_pm_per_V": {"r²SCAN+rVV10": 16.3, "r²SCAN": 17.3, "PBEsol": 18.5, "LDA": 15.1, "HSE06": 26.8}, "d33f_pm_per_V": {"r²SCAN+rVV10": -7.27, "r²SCAN": -5.51, "PBEsol": -7.15, "LDA": -5.2, "HSE06": -6.59}, "C11_C22_C33_GPa": {"r²SCAN+rVV10": [329, 382, 368], "r²SCAN": [317, 376, 372], "PBEsol": [322, 364, 355], "LDA": [367, 390, 377], "HSE06": [313, 387, 387]}, "C23_C13_C12_GPa": {"r²SCAN+rVV10": [123, 94, 132], "r²SCAN": [124, 93, 125], "PBEsol": [120, 98, 131], "LDA": [133, 123, 155], "HSE06": [126, 95, 129]}, "C44_C55_C66_GPa": {"r²SCAN+rVV10": [64, 52, 101], "r²SCAN": [66, 46, 95], "PBEsol": [61, 48, 96], "LDA": [69, 66, 109], "HSE06": [64, 36, 91]}, "Hill_bulk_and_shear_moduli_GPa": {"r²SCAN+rVV10": [192, 84], "r²SCAN": [190, 82], "PBEsol": [188, 80], "LDA": [216, 93], "HSE06": [193, 75]}, "gap_eV": {"r²SCAN+rVV10": 3.95, "r²SCAN": 4.03, "PBEsol": 3.52, "LDA": 3.47, "HSE06": 5.3}, "lattice_constants_A": {"r²SCAN+rVV10": [5.212, 5.032, 5.041], "r²SCAN": [5.231, 5.044, 5.056], "PBEsol": [5.203, 5.028, 5.035], "LDA": [5.154, 4.991, 4.993], "HSE06": [5.22, 5.042, 5.051]}, "what_explains_them_in_r²SCAN+rVV10": {"volume_per_cation_site_A3": 33.06, "density_g_per_cm3": 7.711, "by_element": {"Al": {"coordination": 5.0, "bond_A": 1.904, "bader_charge_e": 2.59, "mean_born_charge_e": 3.36, "shift_against_O_pm_per_MV_per_cm": 1.42, "shift_against_O_pm_per_percent_of_strain": -2.52}, "Hf": {"coordination": 6.6, "bond_A": 2.123, "bader_charge_e": 2.72, "mean_born_charge_e": 5.18, "shift_against_O_pm_per_MV_per_cm": 1.15, "shift_against_O_pm_per_percent_of_strain": -1.16}, "Zr": {"coordination": 6.5, "bond_A": 2.134, "bader_charge_e": 2.68, "mean_born_charge_e": 5.28, "shift_against_O_pm_per_MV_per_cm": 1.14, "shift_against_O_pm_per_percent_of_strain": -1.39}, "Sc": {"coordination": 5.6, "bond_A": 2.11, "bader_charge_e": 2.11, "mean_born_charge_e": 3.88, "shift_against_O_pm_per_MV_per_cm": 0.9, "shift_against_O_pm_per_percent_of_strain": -0.84}, "O": {"coordination": 3.3, "bond_A": 2.111, "bader_charge_e": -1.37, "mean_born_charge_e": -2.59}}, "largest_shear_stress_that_the_held_shape_leaves_GPa": 0.6, "anions'_mean_polar_shift_A": 0.246, "vacancies'_and_guest_anions'_sites": [{"what": "anion vacancy", "bonded_sites": ["Al", "Zr", "Zr"], "nearest_dopant_A": 2.1, "nearest_vacancy_A": 5.8}, {"what": "anion vacancy", "bonded_sites": ["Al", "Hf", "Hf", "Sc"], "nearest_dopant_A": 2.1, "nearest_vacancy_A": 5.8}], "effective_polar_frequency_per_cm": 283, "ions'_part_of_the_permittivity_33": {"linear": 26.6, "between fields of ±1 MV/cm": 26.8}, "with_the_ions_clamped": {"e33_C_per_m2": 0.57, "C33_GPa": 439}, "ions'_part_of_e33_C_per_m2": {"linear": -2.61, "between strains of ±0.5%": -2.56}}, "second_code": {"method": "VASP 6.6.1, in r²SCAN+rVV10 at 600 eV on a shifted 2×2×2 k-mesh, from its own forces, stresses and Berry phases at our DFT code's structure, with the ions free only along our DFT code's patterns of shifts", "ions'_part_of_the_permittivity_33": {"our DFT code": 26.58, "VASP": 26.15}, "e33_C_per_m2": {"our DFT code": -2.03, "VASP": -2.02}, "C33_GPa": {"our DFT code": 368, "VASP": 370}}}, "tetragonal (P4₂/nmc)": {"mean_static_permittivity": {"r²SCAN+rVV10": 40.5, "PBEsol": 54.4, "LDA": 35.2, "HSE06": 35.7}, "static_permittivity's_principal_values": {"r²SCAN+rVV10": [24.8, 38.2, 58.3], "PBEsol": [25.9, 39.3, 98.1], "LDA": [24.0, 32.9, 48.8], "HSE06": [22.0, 31.9, 53.1]}, "mean_optical_permittivity": {"r²SCAN+rVV10": 4.74, "PBEsol": 5.15, "LDA": 5.16, "HSE06": 4.41}, "gap_eV": {"r²SCAN+rVV10": 4.47, "PBEsol": 3.97, "LDA": 3.99, "HSE06": 5.7}, "lattice_constants_A": {"r²SCAN+rVV10": [5.142, 5.079, 5.061], "PBEsol": [5.135, 5.073, 5.055], "LDA": [5.083, 5.03, 5.014], "HSE06": [5.161, 5.083, 5.062]}, "share_of_Hf_and_Zr_with_eight_bonds_of_those_that_vacancies_allow": {"r²SCAN+rVV10": 0.62, "PBEsol": 0.62, "LDA": 0.67, "HSE06": 0.57}, "no_value": {"r²SCAN+rVV10": "It's unstable against some strain, so nothing that rests on its stiffness is given.", "r²SCAN": "It distorted past our own limits for counting it as that phase. It ended 0.43 Å rms from the pure tetragonal phase, with 9 atoms over 0.7 Å from its sites, and 28% of the way to the antipolar phase."}, "what_explains_them_in_r²SCAN+rVV10": {"volume_per_cation_site_A3": 33.04, "density_g_per_cm3": 7.713, "by_element": {"Al": {"coordination": 4.0, "bond_A": 1.799, "bader_charge_e": 2.58, "mean_born_charge_e": 3.14, "shift_against_O_pm_per_MV_per_cm": 0.69}, "Hf": {"coordination": 6.8, "bond_A": 2.137, "bader_charge_e": 2.73, "mean_born_charge_e": 5.18, "shift_against_O_pm_per_MV_per_cm": 2.29}, "Zr": {"coordination": 6.5, "bond_A": 2.137, "bader_charge_e": 2.69, "mean_born_charge_e": 5.31, "shift_against_O_pm_per_MV_per_cm": 1.03}, "Sc": {"coordination": 6.0, "bond_A": 2.148, "bader_charge_e": 2.13, "mean_born_charge_e": 3.88, "shift_against_O_pm_per_MV_per_cm": 9.43}, "O": {"coordination": 3.2, "bond_A": 2.109, "bader_charge_e": -1.38, "mean_born_charge_e": -2.59}}, "largest_shear_stress_that_the_held_shape_leaves_GPa": 0.9, "anions'_mean_tetragonal_shift_along_a_b_c_A": [0.2, 0.11, 0.07], "vacancies'_and_guest_anions'_sites": [{"what": "anion vacancy", "bonded_sites": ["Hf", "Hf", "Zr", "Zr"], "nearest_dopant_A": 4.0, "nearest_vacancy_A": 5.3}, {"what": "anion vacancy", "bonded_sites": ["Al", "Hf", "Zr", "Zr"], "nearest_dopant_A": 2.1, "nearest_vacancy_A": 5.3}], "effective_polar_frequency_per_cm": 216, "ions'_part_of_the_permittivity_33": {"linear": 33.3, "between fields of ±1 MV/cm": 49.9}}}, "monoclinic (P2₁/c)": {"mean_static_permittivity": {"r²SCAN+rVV10": 18.2, "r²SCAN": 18.7, "PBEsol": 19.1, "LDA": 18.1, "HSE06": 18.2}, "static_permittivity's_principal_values": {"r²SCAN+rVV10": [15.4, 18.8, 20.4], "r²SCAN": [15.9, 19.4, 20.9], "PBEsol": [16.2, 19.6, 21.5], "LDA": [15.3, 18.5, 20.5], "HSE06": [15.6, 18.9, 20.0]}, "mean_optical_permittivity": {"r²SCAN+rVV10": 4.6, "r²SCAN": 4.57, "PBEsol": 4.99, "LDA": 5.0, "HSE06": 4.27}, "Hill_bulk_and_shear_moduli_GPa": {"r²SCAN+rVV10": [173, 92]}, "gap_eV": {"r²SCAN+rVV10": 4.14, "r²SCAN": 4.17, "PBEsol": 3.63, "LDA": 3.6, "HSE06": 5.3}, "lattice_constants_A": {"r²SCAN+rVV10": [5.256, 5.085, 5.167], "r²SCAN": [5.289, 5.108, 5.166], "PBEsol": [5.261, 5.086, 5.158], "LDA": [5.204, 5.039, 5.125], "HSE06": [5.291, 5.112, 5.151]}, "what_explains_them_in_r²SCAN+rVV10": {"angles_deg": [90.0, 90.0, 98.8], "volume_per_cation_site_A3": 34.12, "density_g_per_cm3": 7.471, "by_element": {"Al": {"coordination": 5.1, "bond_A": 1.915, "bader_charge_e": 2.59, "mean_born_charge_e": 3.38, "shift_against_O_pm_per_MV_per_cm": 0.77}, "Hf": {"coordination": 6.5, "bond_A": 2.116, "bader_charge_e": 2.71, "mean_born_charge_e": 5.11, "shift_against_O_pm_per_MV_per_cm": 0.52}, "Zr": {"coordination": 6.6, "bond_A": 2.133, "bader_charge_e": 2.68, "mean_born_charge_e": 5.18, "shift_against_O_pm_per_MV_per_cm": 0.54}, "Sc": {"coordination": 5.7, "bond_A": 2.099, "bader_charge_e": 2.1, "mean_born_charge_e": 3.96, "shift_against_O_pm_per_MV_per_cm": 0.49}, "O": {"coordination": 3.3, "bond_A": 2.108, "bader_charge_e": -1.37, "mean_born_charge_e": -2.56}}, "largest_shear_stress_that_the_held_shape_leaves_GPa": 1.4, "vacancies'_and_guest_anions'_sites": [{"what": "anion vacancy", "bonded_sites": ["Al", "Hf", "Zr"], "nearest_dopant_A": 2.1, "nearest_vacancy_A": 2.9}, {"what": "anion vacancy", "bonded_sites": ["Al", "Hf", "Hf", "Sc"], "nearest_dopant_A": 2.1, "nearest_vacancy_A": 2.9}], "effective_polar_frequency_per_cm": 346, "ions'_part_of_the_permittivity_33": {"linear": 14.1, "between fields of ±1 MV/cm": 14.1}}}}, "changes": {"from": "Hf0.5Zr0.5O2, stress-free", "the polar phase's mean static permittivity": {"r²SCAN+rVV10": 2.9, "r²SCAN": 2.9, "PBEsol": 3.5, "LDA": 2.5, "HSE06": 5.6, "methods_agree_on_the_sign": "yes"}, "the polar phase's e33, in C/m²": {"r²SCAN+rVV10": -0.51, "r²SCAN": -0.31, "PBEsol": -0.51, "LDA": -0.19, "HSE06": -0.34, "methods_agree_on_the_sign": "yes"}, "the polar phase's d33 with its plane clamped, in pm/V": {"r²SCAN+rVV10": -3.39, "r²SCAN": -2.03, "PBEsol": -3.33, "LDA": -1.04, "HSE06": -3.27, "methods_agree_on_the_sign": "yes"}, "the tetragonal phase's mean static permittivity": {"r²SCAN+rVV10": -19.7, "PBEsol": -9.0, "LDA": -11.0, "HSE06": -27.2, "methods_agree_on_the_sign": "yes"}, "the monoclinic phase's mean static permittivity": {"r²SCAN+rVV10": -0.3, "r²SCAN": -0.1, "PBEsol": -0.3, "LDA": -0.4, "HSE06": 0.1, "methods_agree_on_the_sign": "too close to tell"}}, "r²SCAN+rVV10_structure_of_the_polar_phase": {"cell_A": [[10.424, 0.0, 0.0], [0.0, 10.065, 0.0], [0.0, 0.0, 10.082]], "fractional_positions": {"Al": "0.0044 0.9952 0.9918; 0.4687 0.5057 0.4901", "Hf": "0.9823 0.9887 0.4997; 0.0147 0.7683 0.2423; 0.9829 0.4940 0.4979; 0.0118 0.2553 0.7546; 0.7308 0.7537 0.5005; 0.7442 0.2484 0.4897; 0.5143 0.7505 0.7439; 0.5162 0.7514 0.2509; 0.4789 0.4859 0.0041; 0.5061 0.2503 0.7505; 0.2701 0.9921 0.2499; 0.2376 0.7567 0.0012; 0.2324 0.7596 0.4991; 0.2323 0.2543 0.0037", "Zr": "0.0159 0.7604 0.7537; 0.9862 0.4883 0.0014; 0.0150 0.2540 0.2498; 0.7670 0.9882 0.7558; 0.7544 0.9914 0.2483; 0.7370 0.7497 0.9902; 0.7615 0.4921 0.2545; 0.7307 0.2711 0.9861; 0.4948 0.9866 0.0058; 0.4857 0.9976 0.5017; 0.2650 0.9892 0.7577; 0.2717 0.4949 0.7457; 0.2633 0.4921 0.2553; 0.2341 0.2578 0.4999", "Sc": "0.7789 0.5021 0.7486; 0.5108 0.2741 0.2753", "O": "0.8672 0.8496 0.8704; 0.8836 0.8535 0.6212; 0.8625 0.8529 0.3676; 0.8978 0.9099 0.1141; 0.9341 0.5925 0.8244; 0.8182 0.5894 0.5671; 0.9345 0.5925 0.3164; 0.8178 0.5883 0.0756; 0.8699 0.3597 0.8708; 0.8765 0.3535 0.6221; 0.8669 0.3592 0.3704; 0.8784 0.3418 0.1199; 0.9225 0.0963 0.8590; 0.8204 0.0880 0.5814; 0.9201 0.0976 0.3299; 0.6160 0.8913 0.8723; 0.6329 0.8907 0.6233; 0.6146 0.8954 0.3731; 0.6429 0.8710 0.1265; 0.6798 0.6586 0.8179; 0.5643 0.6450 0.5696; 0.6835 0.6599 0.3224; 0.5664 0.6480 0.0741; 0.6119 0.3923 0.8647; 0.6149 0.4029 0.4159; 0.6269 0.3861 0.1282; 0.6793 0.1622 0.8138; 0.5755 0.1729 0.5743; 0.6798 0.1618 0.3250; 0.6440 0.1125 0.0759; 0.3685 0.8544 0.8774; 0.3826 0.8604 0.6244; 0.3662 0.8584 0.3761; 0.3922 0.8545 0.1264; 0.4300 0.5931 0.8308; 0.3180 0.5939 0.5649; 0.4340 0.5879 0.3250; 0.3144 0.5876 0.0742; 0.3616 0.3506 0.8752; 0.4195 0.3860 0.6290; 0.3634 0.3659 0.3876; 0.3810 0.3510 0.1306; 0.4327 0.0904 0.8351; 0.3299 0.1085 0.5925; 0.4308 0.0973 0.3302; 0.3315 0.0938 0.0762; 0.1132 0.9001 0.8841; 0.1343 0.8960 0.6263; 0.1135 0.8979 0.3740; 0.1482 0.8867 0.1285; 0.1855 0.6636 0.8193; 0.0677 0.6585 0.5708; 0.1799 0.6647 0.3186; 0.0621 0.6640 0.0665; 0.1156 0.3915 0.8747; 0.1359 0.3895 0.6256; 0.1136 0.3932 0.3747; 0.1309 0.3892 0.1250; 0.1779 0.1568 0.8263; 0.0654 0.1539 0.5777; 0.1809 0.1562 0.3274; 0.0679 0.1423 0.0764"}}, "notes_on_the_results": {"doubts": ["Of two searches for the stress-free polar phase, before any neutral vacancy was added, the less distorted cell was kept, which lay 14% of the way to another phase or variant. The other, at 32%, was 4 meV per formula unit lower in r²SCAN+rVV10.", "The polar phase's softest strain has a modulus of 40 GPa in r²SCAN+rVV10, 40 GPa in r²SCAN, 40 GPa in PBEsol, 61 GPa in LDA and 28 GPa in HSE06, so the constants d that involve it are uncertain.", "In every method the tetragonal cell has distorted with the cell's own period, and only 57 to 67% of the Hf and Zr that could have eight bonds keep them. That can halve its permittivity.", "In r²SCAN+rVV10 the tetragonal cell would deform if it were wholly free, so its permittivity is only that of a held cell. The other methods weren't tested for that.", "The tetragonal phase's ions don't respond linearly to fields of ±1 MV/cm in r²SCAN+rVV10, so its linear values may hold only for much smaller ones."]}, "run_times": ["one phase's search with PET-MAD, and its r²SCAN+rVV10 relaxations in our DFT code, 6 runs (94 atoms): 1,023 to 4,813 s each on 8 vCPUs (AMD EPYC, Intel Xeon).", "r²SCAN+rVV10 relaxations and responses to fields and strains, for 3 phases, in our DFT code (94 atoms): 8,780 s on 16 vCPUs (Intel Xeon).", "the phases relaxed again in r²SCAN, in our DFT code, with steps from PET-MAD (94 atoms): 733 s on 8 vCPUs (Intel Xeon).", "r²SCAN relaxations and responses to fields and strains, for 3 phases, in our DFT code (94 atoms): 1,573 s on 16 vCPUs (AMD EPYC).", "the phases relaxed again in PBEsol, in our DFT code, with steps from PET-MAD (94 atoms): 143 s on 8 vCPUs (AMD EPYC).", "PBEsol relaxations and responses to fields and strains, for 3 phases, in our DFT code (94 atoms): 2,941 s on 16 vCPUs (Intel Xeon Platinum 8375C).", "the phases relaxed again in LDA, in our DFT code, with steps from PET-MAD (94 atoms): 158 s on 8 vCPUs (AMD EPYC).", "LDA relaxations and responses to fields and strains, for 3 phases, in our DFT code (94 atoms): 1,512 s on 16 vCPUs (AMD EPYC).", "HSE06 relaxations and responses to fields and strains, for 3 phases, in our DFT code (94 atoms): 15,312 s on 16 vCPUs (AMD EPYC)."]}